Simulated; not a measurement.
{"formula": "Al2Si4O11", "space_group": "P-1", "property": "point defect", "of": {"defect": "Si on Al's site"}, "method": {"name": "r²SCAN+rVV10 supercell at one k-point, searched from several starting structures in PBEsol, corrected for its size, and set against HSE06's band edges", "program": "VASP 6.6.1, with our DFT code for the band edges and the permittivity, and pydefect 0.10.1 for the correction", "known_error": "This sort of defect wasn't checked systematically, but donors' levels deeper than 0.1 eV were 0.4 eV from measured ones on average, and anion vacancies' 0.6 eV; formation energies were 0.5 eV off for Schottky and Frenkel pairs, nearly all in halides, and a like calculation of neutral oxygen vacancies was 0.8 eV off."}, "notes": ["Charges from +1 to −1 were calculated, in a supercell of 68 atoms whose images lie 10.4 Å apart. There, at one mean-value k-point, away from Γ, VASP relaxed ten defect structures with PBEsol, and then, with r²SCAN+rVV10, the best at each charge that the defect held. A relaxation stops, often at its first step in the second functional, once it is predicted to gain under 4 meV more in the first or 8 meV in the second, and that gain is counted. One that runs out of steps may have up to 50 meV left. The size correction (after Kumagai and Oba) uses a static permittivity of 4.1 to 5.8 by axis.", "The remaining notes are on the crystal's structure and ground state.", "The gap in r²SCAN+rVV10 is typically 20 to 30% too narrow, by our tests."], "caution": "Some of these results are doubtful; see the notes after them.", "values": {"host_band_gap_eV": 6.12, "stable_charges": null, "transition_levels": [{"charges": "+1/0", "above_valence_band_eV": null, "below_conduction_band_eV": null}, {"charges": "0/-1", "above_valence_band_eV": null, "below_conduction_band_eV": null}], "formation_energy_with_fermi_level_at_valence_band_top_eV": {"+1": -2.72, "0": null, "-1": 7.53}, "formation_energy_with_fermi_level_in_mid_gap_eV": 0.33, "growth_for_these_energies": {"favours_the_defect": "most", "chemical_potentials_from_elements_at_0_K_eV": {"Si": 0.0, "Al": -1.6}, "in_equilibrium_with": ["the phases into which the crystal would decompose, in its place", "elemental Si", "solid SiO₂ from the Materials Project"]}, "opposite_growth": {"chemical_potentials_from_elements_at_0_K_eV": {"Si": -6.96, "Al": -6.83}, "in_equilibrium_with": ["the phases into which the crystal would decompose, in its place", "O₂ gas at 1000 K and 1 bar", "solid Al₂SiO₅ from the Materials Project"], "adds_to_formation_energy_eV": 1.74}, "unpaired_electrons": {"+1": 0, "0": 1, "-1": 0}}, "structure": {"cell": {"a": 5.182, "b": 5.189, "c": 9.364, "alpha": 85.86, "beta": 79.27, "gamma": 61.36}, "sites": [["Al", "2i", 0.1879, 0.1873, -0.0002], ["Si", "2i", 0.2324, 0.5103, 0.7021], ["Si", "2i", 0.4129, 0.137, 0.2993], ["O", "1a", 0, 0, 0], ["O", "2i", 0.0613, 0.2812, 0.3687], ["O", "2i", 0.1163, 0.4895, 0.8749], ["O", "2i", 0.3998, 0.1813, 0.6319], ["O", "2i", 0.461, 0.6432, 0.6755], ["O", "2i", 0.449, 0.0757, 0.1259]], "relaxed_in": "r²SCAN+rVV10", "starting_structure": "a measured one from the Crystallography Open Database"}, "ground_state": {"method": "r²SCAN+rVV10", "program": "our DFT code", "energy_above_hull_meV_per_atom": 56, "magnetic_order": "none"}, "notes_on_the_results": {"notes": ["Aligned by the mean electrostatic potential, HSE06's valence-band top lies 0.84 eV below r²SCAN+rVV10's, and its conduction-band bottom 0.44 eV above r²SCAN+rVV10's, whose gap is 4.84 eV with the supercell's settings. Unless it is said below, a deep level stays put while those edges move, so its depth changes by that edge's shift.", "The charges' crossing (+1/−1) lies 5.12 eV above the valence-band top.", "At a charge of +1, it has 5 O at 1.58 to 1.86 Å, where Al had 5 O at 1.67 to 1.93 Å. At a charge of −1, it has 3 O at 1.66 to 1.99 Å, where Al had 5 O at 1.67 to 1.93 Å (of which 2 O are now 2.24 to 2.35 Å away), and lies 0.6 Å off the site, and one O atom has moved 1.3 Å off its site. At a charge of 0 the defect has the localised electron. 42% of its orbital is on one Si, with 48% in all on four O nearby. The Si's 5 bonds to O, of 1.58 to 1.86 Å, lengthen by between 0.05 and 0.14 Å. The Si moves 0.25 Å relative to those neighbours.", "These energies put the crystal 56 meV per atom above its competing phases of other formulas, so it is taken as level with them, which narrows the chemical potentials' range or fixes them.", "The following capture's numbers are only for information, and aren't settled, since the energy of one of its two charges isn't. At a charge of 0 the defect can capture a hole from the valence-band top, which frees 4.88 eV. The atoms then move, by 4.1 amu^½ Å in mass-weighted distance, and give 2.67 eV to phonons, so the emission peaks at 2.20 eV. Of that relaxation, 0.46 eV is the correction for the cell's size, mostly for the ions' polarisation beyond it. The motion and its forces are only those within the cell. By the forces that set off that motion, the phonons' mean energy is 71 meV, and so the Huang–Rhys factor is 37. That makes the band 1.03 eV wide at half its height in the cold, and 1.10 eV at 300 K. The two states' parabolas cross 0.45 eV up, which is the classical barrier to capture without light. Any error in HSE06's gap passes into these energies.", "At a charge of 0 the electron is loosely trapped. In our tests such ones came out up to 1.1 eV deeper than in HSE06, so that charge's energy and levels aren't settled.", "These numbers aren't settled, and are only for information. The charges that came out stable are +1, 0 and −1. With the Fermi level at the valence-band top, the formation energy came out at 2.15 eV at a charge of 0. A localised carrier's energy is from an orbital of the distorted cell without it, and moves with its band edge from r²SCAN to HSE06. Counted from the valence-band top, the runs put the level (+1/0) at 4.88 eV and the level (0/−1) at 5.37 eV.", "O₂ is taken as no richer than at 1000 K and 1 bar, and all else is at 0 K. With the Fermi level less than 2.72 eV above the valence-band top its energy is below zero, so it would form until it had pushed the Fermi level back. No growth is in equilibrium with so unstable a crystal. Its own atoms' chemical potentials are on average 0.06 eV higher than those that are used, and one element's may be several times that, which would shift the formation energies, but not the levels.", "Only the nearest neighbours are listed, so longer bonds may be left out. HSE06 often makes so wide a gap too narrow, by a few tenths of an eV or, in the widest, by over 2 eV, so levels may lie further from one edge or both than is given, and one just inside the true gap may be missed. The edges' error also passes into the formation energies of charged states, and of those with a shallow or localised carrier."]}, "run_times": {"this_property": ["Our DFT code, r²SCAN single point (17 atoms, 60 k-points): 8 s on 4 vCPUs (AMD EPYC).", "Our DFT code, r²SCAN single point (17 atoms, 196 k-points): 7 s on 16 vCPUs (AMD EPYC).", "Our DFT code, r²SCAN single point with band energies, 2 runs (17 atoms): 7 s (60 k-points, bands at 132 k-points) and 7 s (108 k-points, bands at 4 k-points) on 16 vCPUs (AMD EPYC).", "Our DFT code, r²SCAN single point with band energies (17 atoms, 60 k-points, bands at 7 k-points): 7 s on 4 vCPUs (AMD EPYC).", "Our DFT code, HSE06 single point with band energies (17 atoms, 30 k-points, bands at 1 k-point): 54 s on 16 vCPUs (AMD EPYC).", "Our DFT code, r²SCAN DFPT Γ-point phonons, permittivity and Born charges with their ground state (17 atoms, 60 k-points, further k-points of its own for the field's response): 27 s on 16 vCPUs (AMD EPYC).", "pydefect, finite-size charge corrections, 16 runs: 2 to 3 s each on 4 vCPUs, summing to 38 s.", "Its runs, timed or not, include those on the perfect crystal, and any on an element, but not those behind its hull of competing phases."]}}